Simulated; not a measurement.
{"formula": "CaMnF4", "space_group": "P4/nbm", "property": "magnetic ground state among collinear orders", "method": {"name": "r²SCAN+U (U = 1.7 eV on Mn)", "program": "dft", "known_error": "On oxides and halides with a U in our tests, it told rightly whether a magnet has a net moment or is an antiferromagnet in 158 of 184, missed measured ordered moments by 0.3 μB on average, and gave an order to 10 of 11 that really have none. Its competing phases and elements may have used any of our builds. Put on one zero, their energies agreed within 0.13 meV per atom in nine of ten, but about one magnetic run in fifty ended in another state."}, "notes": ["The moments are spins alone, and a site's is that within a sphere whose radius is about 0.4 of its atom's shortest bond.", "In our tests on five chlorides and bromides, the gap in r²SCAN with a U was up to 1.5 eV too narrow. We have tested no fluoride, whose gap may be several eV too narrow."], "caution": "Some of these results are doubtful; see the notes after them.", "values": {"magnetic_order": "antiferromagnetic", "kind_of_order_is_decided_in_this_method": true, "net_moment_μB_per_formula_unit": 0.0, "site_moments_μB": {"Mn": [4.23, -4.23]}, "list_of_orders": [{"order": "spins opposed in all of the Mn–Mn pairs at 3.81 Å, all at 5.31 Å and none at 5.39 Å", "energy_meV_per_magnetic_atom": -2.8}, {"order": "the ground state's order (spins opposed in all of the Mn–Mn pairs at 3.81 Å, none at 5.31 Å and none at 5.39 Å)", "energy_meV_per_magnetic_atom": -2.8}, {"order": "spins opposed in half of the Mn–Mn pairs at 3.81 Å, all at 5.31 Å and all at 5.39 Å", "energy_meV_per_magnetic_atom": -1.7}, {"order": "spins opposed in half of the Mn–Mn pairs at 3.81 Å, none at 5.31 Å and all at 5.39 Å", "energy_meV_per_magnetic_atom": -1.6}, {"order": "parallel spins", "energy_meV_per_magnetic_atom": 0}]}, "structure": {"origin_choice": 2, "cell": {"a": 5.39, "c": 5.301}, "sites": [["Ca", "2a", 0.25, 0.25, 0], ["Mn", "2d", 0.75, 0.25, 0.5], ["F", "8m", 0.0399, 0.9601, 0.251]], "relaxed_in": "r²SCAN+U (U = 1.7 eV on Mn)", "starting_structure": "a calculated one from the Alexandria database"}, "ground_state": {"method": "r²SCAN+U", "program": "dft", "energy_above_hull_meV_per_atom": 13}, "notes_on_the_results": {"notes": ["By their coarse meshes of k-points, the list's energies can be several meV off.", "In a separate calculation of its elastic constants at 0 K, a strain lowered the structure's energy, so it came out mechanically unstable. These values are for it undistorted.", "The crystal's relaxation moved far from the starting structure.", "The crystal's relaxation began in space group Pnc2 with 12 atoms in the primitive cell, and ended within 0.03 Å of the higher symmetry of space group P4/nbm.", "Spins are opposed in all of the Mn–Mn pairs at 3.81 Å and in none at 5.30 Å. The spins form alternating (010) layers, 2.7 Å apart.", "This is the lowest state found from 13 collinear starts. The list's distances and energies, per Mn, are from rougher runs with fewer k-points, on the structure relaxed from parallel spins. With the two compared states relaxed and with the full k-points, this state lies 2.9 meV per Mn below parallel spins. The list leaves out further states, from −1.6 up."]}}